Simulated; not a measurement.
{"formula": "Sc2RhSi3", "space_group": "P6_3/mmc", "property": "electric field gradients and quadrupole couplings", "method": {"name": "r²SCAN", "program": "dft", "known_error": "In our tests on 74 crystals, 83 quadrupole couplings of various elements lay typically 10% from the measured ones, and within 25% four times in five, though small ones can be far off."}, "notes": ["The gradients are for atoms at rest. Vzz is the tensor's principal value of largest size. A coupling is the size of eQVzz/h, for the isotope's tabulated quadrupole moment Q (Stone, IAEA, INDC(NDS)-0833, 2021). A site's number counts its element's sites in the structure's order."], "caution": "Some of these results are doubtful; see the notes after them.", "structure": {"cell": {"a": 7.966, "c": 7.317}, "sites": [["Sc", "2b", 0, 0, 0.25], ["Sc", "6h", 0.4871, 0.9742, 0.25], ["Rh", "4f", "1/3", "2/3", 0.5427], ["Si", "12k", 0.1673, 0.3346, 0.5042]], "relaxed_in": "r²SCAN", "starting_structure": "a guess, made by putting other elements into another crystal's structure, and relaxing or resizing it with learned potentials"}, "values": {"sites": {"Sc1": {"Vzz_1e21_V_per_m2": 0.13, "asymmetry": 0.0, "Vzz_axis": "along c", "isotope": "45Sc", "quadrupole_coupling_size_MHz": 0.675, "highest_NQR_line_MHz": 0.145}, "Sc2": {"Vzz_1e21_V_per_m2": 3.07, "asymmetry": 0.49, "Vzz_axis": "at right angles to c", "isotope": "45Sc", "quadrupole_coupling_size_MHz": 16.3, "highest_NQR_line_MHz": 3.41}, "Rh": {"Vzz_1e21_V_per_m2": 4.8, "asymmetry": 0.0}, "Si": {"Vzz_1e21_V_per_m2": -2.28, "asymmetry": 0.17}}}, "ground_state": {"method": "r²SCAN", "program": "dft", "energy_above_hull_meV_per_atom": 43, "magnetic_order": "none"}, "notes_on_the_results": {"notes": ["At Rh and Si, a coarser mesh of k-points may change the gradient by up to a quarter, or by 0.04 × 10²¹ V/m² where it is small."]}, "run_times": {"this_property": ["r²SCAN single point with electric field gradients, 2 runs (24 atoms): 10 s (7×7×7 k-mesh) and 16 s (576 k-points) on 16 vCPUs (AMD EPYC)."]}}